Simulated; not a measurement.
{"film": "amorphous In–Ga oxide (In:Ga = 1:1)", "defect": "an oxygen vacancy", "method": "Plane-wave PAW DFT in VASP 6.6.1, with the potentials In_d, Ga_d_GW, Zn, O and H, at 450 eV, in a periodic amorphous cell of about 72 metal atoms, made self-consistent at the one k-point (¼, ¼, ¼). Each run begins with a rough one in PBEsol, which in a charged cell gives a BRMIX warning, as it starts from neutral atoms. Every run is a single point at a structure that r²SCAN relaxed in our DFT code, in a cell that a learned potential had quenched. A defect's structure is a minimum from a search about one site. It needn't be the lowest there, nor its charge the stable one. The cell has one defect for about 100 O, and a uniform background cancels any charge. Its O are matched to the perfect film's by the least movement, which also names any vacant site, and a distance from the defect is from the nearest of that site and its H. r²SCAN and LAK are meta-GGAs, and HSE06 is a screened hybrid. A shift is a core electron's binding energy, as XPS sees it, less its element's mean in the perfect cell. An initial-state shift has no hole, and is that of the depth of r²SCAN's 1s level, for the metals too. A shift with the hole comes from the cost in total energy of taking an electron from one atom's O 1s, In 3d, Ga 2p or Zn 2p shell and out of the cell, while the valence electrons relax, without spin, and the atoms and the other core electrons are held. That cost less the 1s level's depth is set against its mean over eight O, or two atoms of that metal, drawn at random from the perfect cell, and the difference is added to the initial-state shift. A defect's cell is aligned with the perfect one on the levels of the half of the atoms that lie furthest from the defect. The atoms described are any hydroxyl's O, the nearest metal to any H on metal and, where electrons are trapped, the nearby metal or pair of metals whose spheres gain most s electrons in r²SCAN. Beside an H, those must also match the metals that hold the electrons in our DFT code. If that leaves no O or no metal, the most changed one is added, which is that within 4 Å whose 1s level the defect moves most, up or down. In, Ga and Zn count as bonded to O within 2.65, 2.35 and 2.5 Å, and to H within 2.45, 2.2 and 2.25, and H to O within 1.3.", "film's_making": "The film is modelled by 8 cubic, periodic and stoichiometric cells of 180 atoms, with no surface and no hydrogen of their own. A learned potential cooled each from a melt, at 10 K/ps from 1,900 to 700 K, at no pressure. r²SCAN relaxed the cells to zero pressure, though a cube keeps a shear stress of about 1 GPa, and aged them: it put a vacancy (neutral, and +2) or a proton at each O, or a hydride beside each metal atom, relaxed, undid that and relaxed again, and kept any form that was over 0.04 eV lower with no O–O or metal–metal bond. A wider search can still find lower ones. A sputtered or ALD film isn't made so, and its structure may differ.", "known_errors": "An initial-state shift can have the wrong sign beside a defect: in our first 450 or so defects, r²SCAN's hole added 0.4 to 1.0 eV at a hydroxyl, and took 0.3 to 1.0 eV from a metal with trapped electrons, 0.2 ± 0.1 from a hydride's metal and 0.1 ± 0.2 from an O beside a vacancy. Beside a charged defect that was alone, with no free carriers, the shifts would be roughly 0.2 eV higher for each positive charge and lower for each negative one, which can be 100% of them, and that isn't added. The few drawn atoms leave the zero of the shifts with a hole unsure by about 0.04 eV, or 8% of a shift of 0.5 eV. In five defects' cells, a cutoff of 600 eV or four k-points moved r²SCAN's shifts by at most 0.01 eV, or 2% of their mean size. Between gases, such shifts were within about 5% of those of PySCF with all electrons, though each metal had only two or three gases. No larger cell was tried, and no second code has repeated a film.", "lab_check": "Against hydroxyls' measured O 1s shifts in eight crystalline hydroxides and oxyhydroxides, r²SCAN's were 14% (0.16 eV) off on average, mostly too small, which passes our bar of 25%. LAK's and HSE06's were 12% off. In amorphous InGaZnO₄, ZnGa₂O₄ and ZnAl₂O₄, seven separations of O 1s from a metal's line, less the same in that metal's own oxide, were 92% (0.23 eV) off in r²SCAN, which misses that bar, though the sources themselves scatter by 0.1 to 0.3 eV. The shifts of metal–metal bonds in GaSe and InSe had the right sign and were 33% too small, but are too few for a test. No shift at a vacancy or a hydride was checked.", "series": "XPS shifts: oxygen vacancies in amorphous In–Ga oxide (In:Ga = 1:1)", "cell": {"name": "cell 4, site 91", "atoms_with_no_defect": "In36 Ga36 O108", "side_Å": 13.31, "film's_density_g/cm³": 6.02}, "charge": "0", "metals_about_the_vacant_site_in_the_perfect_film": "In3Ga", "atoms_within_4_Å_of_the_defect_or_described_below,_by_their_numbers_in_this_cell,_xyz_in_Å": "the vacant site: 0.00 0.00 0.00; Ga 52: 0.84 1.05 -1.21; In 15: 0.29 -1.77 -0.30; In 21: -1.81 0.95 0.82; O 128: 1.67 1.44 0.86; In 17: 1.01 -0.06 2.29; O 115: 0.80 -2.11 1.87; O 168: 0.08 0.74 -2.89; O 165: -1.03 0.44 2.81; O 164: 2.63 0.73 -1.47; O 118: -0.88 2.86 1.03; O 80: -3.08 -0.66 0.43; O 96: -2.20 2.00 -1.20; O 169: 0.64 2.95 -1.33; Ga 60: 3.28 0.41 0.23; O 104: -0.11 -2.39 -2.31; O 136: -1.13 -3.11 0.44; Ga 69: -1.72 1.10 -2.78; O 102: -2.46 -0.58 -2.44; O 157: 3.04 -0.75 1.66; O 85: 2.10 -2.80 -0.96; Ga 54: -2.69 -2.29 1.09; In 12: 1.34 3.59 0.63", "atoms": [{"line": "O 1s of atom 128", "is": "the most changed O within 4 Å", "neighbours_(and_how_many_O_each_metal_has)": "Ga at 2.02 Å (5 O), In at 2.17 Å (5 O), In at 2.19 Å (6 O), Ga at 2.27 Å (4 O)", "from_the_defect_Å": 2.37, "in_the_perfect_film": "Ga at 1.95 Å (5 O), In at 2.11 Å (6 O), In at 2.16 Å (6 O)", "moved_from_there_Å": 0.48, "initial-state_shift_in_r²SCAN_eV": 0.39, "of_which_the_change_from_the_perfect_film_eV": 0.57, "shift_with_the_hole_eV": {"r²SCAN": -0.03, "LAK": -0.03, "HSE06": -0.03}}, {"line": "In 3d of atom 15", "is": "a metal with a share of the trapped electrons", "neighbours": "O at 2.09, 2.13, 2.19 and 2.26 Å; nearest metal Ga at 3.01 Å", "from_the_defect_Å": 1.82, "in_the_perfect_film": "O at 2.04, 2.09, 2.11, 2.15 and 2.16 Å; nearest metal Ga at 2.99 Å", "moved_from_there_Å": 0.35, "s_electrons_gained_in_r²SCAN": 0.09, "initial-state_shift_in_r²SCAN_eV": 0.27, "of_which_the_change_from_the_perfect_film_eV": 0.18, "shift_with_the_hole_eV": {"r²SCAN": -0.34, "LAK": -0.32, "HSE06": -0.38}}], "other_atoms_within_4_Å": {"columns": "the atom (and its neighbours), its distance from the defect in Å, its initial-state shift in r²SCAN, and the change in that from the perfect film, in eV", "rows": ["Ga 52 (4 O) 1.81 0.56 0.28", "In 21 (5 O, was 6 O) 2.21 0.59 0.41", "In 17 (5 O, was 6 O) 2.50 0.37 0.18", "O 115 (In4) 2.93 0.11 -0.06", "O 168 (InGa2) 2.98 -0.06 -0.04", "O 165 (In4) 3.03 0.36 0.19", "O 164 (InGa2) 3.11 0.30 -0.06", "O 118 (In2Ga2) 3.17 0.26 0.12", "O 80 (In2Ga) 3.17 0.48 0.10", "O 96 (In2Ga2) 3.21 0.67 0.04", "O 169 (InGa3) 3.30 0.45 -0.13", "Ga 60 (5 O) 3.32 0.37 0.14", "O 104 (InGa2) 3.32 -0.22 -0.23", "O 136 (In2Ga2) 3.34 -0.35 -0.14", "Ga 69 (4 O) 3.45 0.20 -0.01", "O 102 (InGa2) 3.51 0.22 -0.02", "O 157 (In2Ga2) 3.54 0.27 0.09", "O 85 (InGa2) 3.63 0.01 -0.19", "Ga 54 (4 O) 3.70 0.08 -0.04", "In 12 (6 O) 3.89 0.11 0.17"]}, "initial-state_shifts_in_r²SCAN_of_the_cell's_107_O": {"mean_change_from_the_perfect_film_of_the_14_within_4_Å_eV": 0.02, "greatest_eV": {"here": 0.96, "at_the_same_sites_in_the_perfect_film": 0.99}, "number_over_+0.8_eV": {"here": 2, "at_the_same_sites_in_the_perfect_film": 1}}, "mean_seconds_for_one_hole_on_16_vCPUs,_with_the_last_two_starting_from_r²SCAN's_orbitals": {"the start in PBEsol": 316, "r²SCAN": 468, "LAK": 493, "HSE06": 2788}, "run_times": ["r²SCAN ground state, with core levels and field gradients, in VASP, 2 runs (179 to 180 atoms): 712 to 800 s each on 16 vCPUs (AMD EPYC).", "single points with a core hole in r²SCAN, then LAK, then HSE06, in VASP, 2 runs (179 atoms): 3,507 to 4,627 s each on 16 vCPUs (AMD EPYC, Intel Xeon).", "LAK ground state, with core levels and field gradients, in VASP (179 atoms): 802 s on 16 vCPUs (Intel Xeon).", "HSE06 ground state, with core levels and field gradients, in VASP (179 atoms): 3,519 s on 16 vCPUs (AMD EPYC)."]}